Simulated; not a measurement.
{"formula": "NiPd3S4", "space_group": "P4_2/m", "property": "Seebeck coefficient against doping and temperature", "of": {"carriers": "holes"}, "method": {"name": "Boltzmann equation at a constant relaxation time, on r²SCAN's bands with spin–orbit coupling", "program": "The DFT code and BoltzTraP2 26.3.1", "known_error": "In our tests on 18 doped crystals with gaps under 1 eV in r²SCAN, it missed 76 measured coefficients by 24 μV/K in the median, and nine in ten by under 100."}, "notes": ["BoltzTraP2 interpolated the bands from 99 k-points that symmetry leaves distinct, and misses further points near the edges by about 2 meV.", "The undoped values hang on the gap, and the coefficient above all on the assumption that electrons and holes have the same relaxation time.", "Each mass is that of one parabolic band with as many holes and the same conductivity or Seebeck coefficient. Those are of the holes alone, and count the undoped crystal's own among them.", "The values without an axis are for grains of all orientations side by side.", "While one sign of carrier conducts, the coefficient depends on how the relaxation time changes with energy, and not on its length. The second set of values has scattering in proportion to the density of states, which in doped crystals missed measurements by more, nearly always falling short, and sometimes had the wrong sign.", "Doping only moves the Fermi level in the static crystal's bands, which is crude at 10²¹ per cm³. Phonon drag and polarons are left out, and whether the crystal can be so doped or so heated isn't calculated."], "caution": "Some of these results are doubtful; see the notes after them.", "structure": {"cell": {"a": 6.399, "c": 6.544}, "sites": [["Ni", "2c", 0, 0.5, 0], ["Pd", "2e", 0, 0, 0.25], ["Pd", "4j", 0.4586, 0.2584, 0], ["S", "8k", 0.1802, 0.3202, 0.2237]], "relaxed_in": "r²SCAN", "starting_structure": "a calculated one, made by putting other elements into a structure from the Materials Project or the Crystallography Open Database and relaxing it with the learned potential PET-OMat"}, "values": {"net_doping_per_cm3": [1e+18, 1e+19, 1e+20, 1e+21], "seebeck_coefficient_microvolt_per_K": {"300 K": [477, 397, 224, 115], "600 K": [-207, -146, 278, 184], "900 K": [-195, -192, -125, 193]}, "seebeck_coefficient_with_scattering_by_density_of_states_microvolt_per_K": {"300 K": [172, 295, 116, -38], "600 K": [-251, -264, -50, 53], "900 K": [-170, -174, -207, -77]}, "seebeck_coefficient_by_axis_microvolt_per_K": {"a": {"300 K": [452, 393, 219, 110], "600 K": [-225, -176, 259, 184], "900 K": [-198, -197, -145, 188]}, "c": {"300 K": [538, 407, 236, 124], "600 K": [-128, -26, 321, 185], "900 K": [-181, -173, -53, 205]}}, "conductivity_over_relaxation_time_1e18_per_ohm_m_s": {"300 K": [0.022, 0.19, 1.6, 8.8], "600 K": [0.6, 0.48, 0.69, 4.9], "900 K": [2.8, 2.6, 1.8, 3.3]}, "conductivity_over_relaxation_time_by_axis_1e18_per_ohm_m_s": {"a": {"300 K": [0.023, 0.19, 1.7, 8.6], "600 K": [0.73, 0.58, 0.71, 4.8], "900 K": [3.4, 3.2, 2.1, 3.3]}, "c": {"300 K": [0.019, 0.17, 1.5, 9.0], "600 K": [0.33, 0.29, 0.64, 4.9], "900 K": [1.6, 1.5, 1.2, 3.1]}}, "undoped_seebeck_coefficient_microvolt_per_K": {"300 K": -198, "600 K": -211, "900 K": -195}, "undoped_seebeck_coefficient_with_scattering_by_density_of_states_microvolt_per_K": {"300 K": -416, "600 K": -249, "900 K": -170}, "undoped_seebeck_coefficient_by_axis_microvolt_per_K": {"a": {"300 K": -248, "600 K": -228, "900 K": -198}, "c": {"300 K": 2, "600 K": -137, "900 K": -181}}, "undoped_conductivity_over_relaxation_time_1e18_per_ohm_m_s": {"300 K": 0.013, "600 K": 0.62, "900 K": 2.8}, "undoped_conductivity_over_relaxation_time_by_axis_1e18_per_ohm_m_s": {"a": {"300 K": 0.016, "600 K": 0.75, "900 K": 3.4}, "c": {"300 K": 0.0081, "600 K": 0.34, "900 K": 1.6}}, "undoped_carriers_of_each_sign_per_cm3": {"300 K": 2e+17, "600 K": 1.2e+19, "900 K": 6.1e+19}, "fermi_level_below_the_valence_band_top_eV": {"300 K": [-0.11, -0.05, 0.01, 0.09], "600 K": [-0.2, -0.18, -0.09, 0.03], "900 K": [-0.26, -0.26, -0.2, -0.04]}, "conductivity_mass_in_electron_masses": {"300 K": [1.5, 1.5, 1.7, 3.2], "600 K": [4.5, 4.5, 4.6, 5.8], "900 K": [8.2, 8.2, 8.3, 9.2]}, "seebeck_mass_in_electron_masses": {"300 K": [2.2, 2.2, 2.5, 4.3], "600 K": [3.9, 3.9, 4.0, 4.2], "900 K": [4.3, 4.3, 4.3, 4.3]}, "highest_power_factor_over_relaxation_time_1e10_W_per_m_K2_s": {"300 K": 12, "600 K": 17, "900 K": 12}, "doping_at_that_power_factor_per_cm3": {"300 K": 7e+20, "600 K": 1e+21, "900 K": 1e+21}, "seebeck_coefficient_at_that_power_factor_microvolt_per_K": {"300 K": 127, "600 K": 184, "900 K": 193}, "gap_of_these_bands_eV": 0.26}, "ground_state": {"method": "r²SCAN", "program": "dft", "energy_above_hull_meV_per_atom": 0, "magnetic_order": "none"}, "notes_on_the_results": {"notes": ["The undoped crystal's own electrons and holes change the coefficient by 10 μV/K or more up to 10¹⁸ per cm³ at 300 K, up to 10²⁰ at 600 K and up to 10²¹ at 900 K, and the second set's often at heavier doping and lower temperature too. Those values, of which some even have their sign reversed, hang on the gap, and on giving electrons and holes the same relaxation time. r²SCAN usually makes a gap too narrow. HSE06 gives these bands a gap of 1.06 eV.", "The bands have a gap of 0.26 eV, against a gap of 0.26 eV without spin–orbit coupling.", "Within 0.3 eV of their top, the valence bands have maxima at Z (one valley, shared by 2 bands), at X (2 valleys, shared by 2 bands, 0.09 eV lower), at Γ (one valley, 0.14 eV lower), at M (one valley, 0.15 eV lower) and further off at other points. Valleys with a barrier of under 15 meV between them count as one.", "The highest power factor is sought among the dopings of 10¹⁷ to 10²¹ per cm³ that give the coefficient the carriers' own sign, and leave the Fermi level within 0.5 eV of the gap. At 600 and 900 K it is still rising at one of those limits.", "The remaining notes are on the crystal's structure and ground state.", "In r²SCAN, a gap as narrow as this crystal's is often half the real one, or less."]}, "run_times": {"this_property": ["r²SCAN+SOC single point with band energies, 3 runs (16 atoms, 96 k-points): from 32 s (bands at 26 k-points) to 66 s (bands at 82 k-points) on 16 vCPUs (Intel Xeon), summing to 2.4 min.", "BoltzTraP2, band interpolation and Boltzmann transport (16 atoms, 20 bands, 99 irreducible k-points): 5 s on 4 vCPUs (AMD EPYC).", "BoltzTraP2, band interpolation and search for valleys (16 atoms, 20 bands, 99 irreducible k-points): 2 s on 4 vCPUs (AMD EPYC).", "Together these used 39 vCPU-minutes."]}}